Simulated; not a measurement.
{"formula": "ZrNb4Mn5", "space_group": "P4/mmm", "property": "magnetic ground state among collinear orders", "method": {"name": "r²SCAN", "program": "dft", "known_error": "On metals of V to Ni other than oxides and halides in our tests, it told rightly whether a magnet has a net moment or is an antiferromagnet in 82 of 96, made strong magnets' net moments 14% too large on average, and gave moments to 13 of 22 that have no magnetic order. Its competing phases and elements may have used any of our builds. Put on one zero, their energies agreed within 0.13 meV per atom in nine of ten, but about one magnetic run in fifty ended in another state."}, "notes": ["The moments are spins alone, and a site's is that within a sphere whose radius is about 0.4 of its atom's shortest bond.", "A label such as Nb1 counts that element's sites, in the structure's order.", "Moments that are too large can reverse the polarisation's sign, as they do in iron.", "In our tests r²SCAN made most magnetic metals' net moments too large, a few by over half. A weak moment can be several times too large, and even a large one may not be real.", "r²SCAN's large moments on Mn made several metals' volumes over 5% too large in our tests."], "caution": "Some of these results are doubtful; see the notes after them.", "values": {"magnetic_order": "ferrimagnetic", "kind_of_order_is_decided_in_this_method": false, "net_moment_μB_per_formula_unit": 4.57, "magnetisation_T": 0.35, "site_moments_μB": {"Zr": -0.67, "Nb1": -0.44, "Nb2": -0.05, "Mn1": 0.13, "Mn2": 3.33, "Mn3": 0.15}, "spin_polarisation_at_fermi_level_percent": -9, "list_of_orders": [{"order": "parallel spins on Mn2 with Zr opposed", "energy_meV_per_magnetic_atom": 0}, {"order": "spins opposed in none of the Mn2–Mn2 pairs at 3.06 Å, all at 3.99 Å and all at 12.43 Å", "energy_meV_per_magnetic_atom": 26}, {"order": "spins opposed in half of the Mn2–Mn2 pairs at 3.06 Å, none at 3.99 Å and none at 12.43 Å", "energy_meV_per_magnetic_atom": 159}, {"order": "spins opposed in all of the Mn2–Mn2 pairs at 3.06 Å, none at 3.99 Å and none at 12.43 Å", "energy_meV_per_magnetic_atom": 302}]}, "structure": {"cell": {"a": 3.065, "c": 16.426}, "sites": [["Zr", "1a", 0, 0, 0], ["Nb", "2g", 0, 0, 0.2223], ["Nb", "2g", 0, 0, 0.4076], ["Mn", "1d", 0.5, 0.5, 0.5], ["Mn", "2h", 0.5, 0.5, 0.1215], ["Mn", "2h", 0.5, 0.5, 0.3137]], "relaxed_in": "r²SCAN", "starting_structure": "a calculated one from the Alexandria database"}, "ground_state": {"method": "r²SCAN", "program": "dft", "energy_above_hull_meV_per_atom": 108}, "notes_on_the_results": {"notes": ["By their coarse meshes of k-points, the list's energies can be several meV off.", "The polarisation is averaged over about 0.1 eV, and is negative since it favours the minority spin.", "The magnetic order is undecided, since the lowest states are too close to rank with confidence. One of them has no moments, and the values are for another.", "This is the lowest state found from 25 collinear starts. The list's distances and energies, per magnetic atom, are from rougher runs with fewer k-points, on one structure close to the final one. With the two compared states relaxed and with the full k-points, the best other state whose large spins aren't parallel, which has no moments, lies 2.6 meV per magnetic atom higher. The list leaves out further states, from +309 up. The atoms that count as magnetic here are 2/5 of the Mn."]}}